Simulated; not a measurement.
{"formula": "ScHf3Zr2N6", "space_group": "C2/m", "property": "electric field gradients and quadrupole couplings", "method": {"name": "r²SCAN", "program": "dft", "known_error": "In our tests on 74 crystals, 83 quadrupole couplings of various elements lay typically 10% from the measured ones, and within 25% four times in five, though small ones can be far off."}, "notes": ["The gradients are for atoms at rest. Vzz is the tensor's principal value of largest size. A coupling is the size of eQVzz/h, for the isotope's tabulated quadrupole moment Q (Stone, IAEA, INDC(NDS)-0833, 2021). A site's number counts its element's sites in the structure's order.", "Spin–orbit coupling is left out, which can move the gradients at and beside Hf. In our tests it moved some heavy elements' by next to nothing, and Bi's in Bi₂Se₃ by over half."], "values": {"sites": {"Sc": {"Vzz_1e21_V_per_m2": -0.37, "asymmetry": 0.22, "Vzz_axis": "at 23° to its shortest bond (to N)", "isotope": "45Sc", "quadrupole_coupling_size_MHz": 1.96, "highest_NQR_line_MHz": 0.419}, "Hf1": {"Vzz_1e21_V_per_m2": -6.68, "asymmetry": 0.01, "isotope": "177Hf", "quadrupole_coupling_size_MHz": 545, "highest_NQR_line_MHz": 117}, "Hf2": {"Vzz_1e21_V_per_m2": 2.93, "asymmetry": 0.7, "isotope": "177Hf", "quadrupole_coupling_size_MHz": 239, "highest_NQR_line_MHz": 48.5}, "Zr": {"Vzz_1e21_V_per_m2": -0.74, "asymmetry": 0.35, "isotope": "91Zr", "quadrupole_coupling_size_MHz": 3.14, "highest_NQR_line_MHz": 0.919}, "N1": {"Vzz_1e21_V_per_m2": -0.17, "asymmetry": 0.33, "isotope": "14N", "quadrupole_coupling_size_MHz": 0.082, "highest_NQR_line_MHz": 0.068}, "N2": {"Vzz_1e21_V_per_m2": -0.1, "asymmetry": 0.47, "isotope": "14N", "quadrupole_coupling_size_MHz": 0.048, "highest_NQR_line_MHz": 0.042}, "N3": {"Vzz_1e21_V_per_m2": -0.04, "asymmetry": 0.3, "isotope": "14N", "quadrupole_coupling_size_MHz": 0.022, "highest_NQR_line_MHz": 0.018}}}, "structure": {"cell": {"a": 14.005, "b": 3.208, "c": 6.434, "beta": 103.42}, "sites": [["Sc", "2a", 0, 0, 0], ["Hf", "2c", 0, 0, 0.5], ["Hf", "4i", 0.3331, 0, 0.1661], ["Zr", "4i", 0.3313, 0, 0.6645], ["N", "4i", 0.1617, 0, 0.5893], ["N", "4i", 0.1659, 0, 0.0758], ["N", "4i", 0.4985, 0, 0.2519]], "relaxed_in": "r²SCAN", "starting_structure": "a calculated one from the Alexandria database"}, "ground_state": {"method": "r²SCAN", "program": "dft", "energy_above_hull_meV_per_atom": 31, "magnetic_order": "none"}, "notes_on_the_results": {"notes": ["At Hf1, Hf2, Zr, N1, N2 and N3, a coarser mesh of k-points may change the gradient by up to a quarter, or by 0.04 × 10²¹ V/m² where it is small."]}, "run_times": {"this_property": ["r²SCAN single point with electric field gradients, 2 runs (12 atoms): 13 s (600 k-points) and 22 s (1,440 k-points) on 16 vCPUs (AMD EPYC)."]}}